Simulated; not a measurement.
{"film": "amorphous In–Ga–Zn oxide (In:Ga:Zn = 1:3:6)", "defect": "one added H", "method": "Plane-wave PAW DFT in VASP 6.6.1, with the potentials In_d, Ga_d_GW, Zn, O and H, at 450 eV, in a periodic amorphous cell of about 72 metal atoms, made self-consistent at the one k-point (¼, ¼, ¼). Each run begins with a rough one in PBEsol, which in a charged cell gives a BRMIX warning, as it starts from neutral atoms. Every run is a single point at a structure that r²SCAN relaxed in our DFT code, in a cell that a learned potential had quenched. A defect's structure is a minimum from a search about one site. It needn't be the lowest there, nor its charge the stable one. The cell has one defect for about 100 O, and a uniform background cancels any charge. Its O are matched to the perfect film's by the least movement, which also names any vacant site, and a distance from the defect is from the nearest of that site and its H. The O K edge is the absorption of X-rays by one O's 1s electron, in the dipole approximation, as the mean of three polarisations. The cell is made self-consistent, without spin, with a whole 1s electron or half of one taken from that O and from the cell, in the meta-GGA r²SCAN or LAK. With that density held, the empty levels are found at four special k-points. A line's energy is its level, plus the cost in total energy of the whole hole in the same functional, plus one constant for each method, which puts crystalline ZnO's highest peak at 537.6 eV, the median of seven published spectra, which span 1.1 eV. Lines are Gaussians, 1 eV wide at half height, and there are no vibrations or excitations of a second electron. Everything is for 528 to 548 eV. The edge is where the cross-section first reaches 0.25 Mb, the mean energy is weighted by it, and a peak is a maximum that stands out by 3% of the highest. An initial-state shift is the depth of r²SCAN's 1s level with no hole, less the mean in the perfect cell. For that, the levels of the half of the atoms that lie furthest from the defect are aligned with the perfect cell's. The O is the hydroxyl's, or at a vacancy the one within 4 Å whose level the vacancy changes most, up or down. It's compared with the O at the same site of the perfect film. A film's spectrum would be the mean over all its O. The initial-state shifts aren't corrected for the charged defect's periodic images or background. In, Ga and Zn count as bonded to O within 2.65, 2.35 and 2.5 Å, and to H within 2.45, 2.2 and 2.25, and H to O within 1.3.", "film's_making": "The film is modelled by 8 cubic, periodic and stoichiometric cells of 154 atoms, with no surface and no hydrogen of their own. A learned potential cooled each from a melt, at 10 K/ps from 1,900 to 700 K, at no pressure. r²SCAN relaxed the cells to zero pressure, though a cube keeps a shear stress of about 1 GPa, and aged them: it put a vacancy (neutral, and +2) or a proton at each O, or a hydride beside each metal atom, relaxed, undid that and relaxed again, and kept any form that was over 0.04 eV lower with no O–O or metal–metal bond. A wider search can still find lower ones. A sputtered or ALD film isn't made so, and its structure may differ.", "known_errors": "At three sites in r²SCAN with a whole hole, a 3×3×3 mesh in place of the four k-points changed the cross-section by 1% on average, and moved the edge and peaks by at most 0.1 eV, though a faint peak can come or go. No larger cell was tried, and no second code has repeated a spectrum.", "lab_check": "Six measured peaks of crystalline β-Ga₂O₃, In₂O₃ and Mg(OH)₂ were compared with our nearest ones. On the scale that we had fixed beforehand, from the highest peaks of ZnO and MgO, r²SCAN's with a whole hole were 1.0 eV off on average, or 30% of the peaks' spacing, which misses our bar of 15%. That matched different peaks of MgO, so after seeing the spectra we set the scale here on ZnO alone. On it the miss is 0.5 eV (15%) with a whole hole in either functional, which is no fresh test. Half a hole does as well on the oxides, but gives no separate first peak in the hydroxide. The heights weren't checked, and we found no measured spectrum of a film like these or of a defect.", "series": "O K edges: added H atoms in amorphous In–Ga–Zn oxide (In:Ga:Zn = 1:3:6)", "cell": {"name": "cell 1, site 138", "atoms_with_no_defect": "In7 Ga21 Zn42 O84", "side_Å": 12.53, "film's_density_g/cm³": 5.44}, "charge": "+1", "hydrogen_is": "a hydroxyl", "atoms_within_4_Å_of_the_defect_or_described_below,_by_their_numbers_in_this_cell,_xyz_in_Å": "H 154: 0.00 0.00 0.00; O 123: -0.85 -0.46 0.32; O 86: 1.29 0.64 -0.53; Zn 56: -0.05 -2.21 0.16; Zn 50: -0.96 0.40 2.16; Zn 39: -2.05 0.15 -1.25; Ga 15: 1.06 2.35 0.08; O 138: -0.45 2.36 1.21; O 116: 1.87 -2.02 0.61; Zn 48: 0.49 1.17 -2.54; O 145: -0.99 0.05 -2.82; In 1: 3.10 -0.34 -0.62; O 79: 0.59 -0.55 3.10; O 119: -0.21 -2.90 -1.72; O 126: 0.26 3.06 -1.43; O 148: -2.67 1.95 -1.06; Zn 49: 2.01 -1.65 2.51; Zn 69: -1.50 3.27 -0.35; Zn 28: -1.02 -1.83 -3.16; O 130: -2.89 0.54 2.53; O 132: -3.27 -1.35 -1.65", "about_this_form": ["The film doesn't go back once this defect is undone, so its changes include a lasting rearrangement."], "O": "atom 123", "is": "a hydroxyl's O", "neighbours_(and_how_many_O_each_metal_has)": "Zn at 1.94 Å (4 O), Zn at 2.03 Å (5 O), Zn at 2.07 Å (4 O); H at 1.020 Å", "from_the_defect_Å": 1.02, "in_the_perfect_film": "Zn at 1.86 Å (4 O), Zn at 1.90 Å (5 O), Zn at 1.92 Å (4 O)", "moved_from_there_Å": 0.62, "initial-state_shift_in_r²SCAN_eV": 0.74, "of_which_the_change_from_the_perfect_film_eV": 1.6, "absorption_in_the_perfect_film": {"cross-section_in_Mb_at_every_0.5_eV_from_528_eV": {"r²SCAN, whole hole": "0.00 0.00 0.00 0.00 0.01 0.04 0.09 0.19 0.33 0.47 0.62 0.79 0.91 0.92 0.89 0.84 0.86 0.90 0.83 0.70 0.63 0.62 0.58 0.51 0.42 0.38 0.35 0.38 0.45 0.49 0.49 0.49 0.46 0.42 0.41 0.41 0.40 0.35 0.31 0.30 0.32", "r²SCAN, half a hole": "0.00 0.00 0.00 0.02 0.04 0.08 0.15 0.23 0.31 0.41 0.55 0.72 0.82 0.90 0.90 0.95 1.04 1.07 0.98 0.85 0.84 0.87 0.78 0.62 0.53 0.46 0.46 0.51 0.55 0.56 0.60 0.59 0.53 0.50 0.51 0.51 0.45 0.38 0.35 0.37 0.37", "LAK, whole hole": "0.00 0.00 0.00 0.00 0.02 0.05 0.11 0.21 0.34 0.49 0.66 0.83 0.89 0.89 0.87 0.82 0.85 0.88 0.80 0.66 0.60 0.58 0.53 0.47 0.40 0.36 0.33 0.36 0.44 0.47 0.47 0.47 0.44 0.42 0.41 0.41 0.38 0.34 0.30 0.30 0.31"}, "peaks_in_eV_(and_Mb)": {"r²SCAN, whole hole": "534.4 (0.92), 536.5 (0.90), 543.3 (0.49)", "r²SCAN, half a hole": "536.4 (1.07), 538.5 (0.87), 543.1 (0.60)", "LAK, whole hole": "534.6 (0.90), 536.4 (0.88), 543.3 (0.47)"}, "edge_eV": {"r²SCAN, whole hole": 531.72, "r²SCAN, half a hole": 531.64, "LAK, whole hole": 531.65}, "mean_energy_eV": {"r²SCAN, whole hole": 538.58, "r²SCAN, half a hole": 538.83, "LAK, whole hole": 538.49}}, "absorption_with_the_defect": {"cross-section_in_Mb_at_every_0.5_eV_from_528_eV": {"r²SCAN, whole hole": "0.00 0.00 0.00 0.00 0.00 0.00 0.00 0.00 0.01 0.03 0.07 0.16 0.30 0.49 0.69 0.87 0.94 0.97 1.02 1.01 1.07 1.15 1.28 1.28 1.14 0.99 0.80 0.70 0.66 0.64 0.57 0.46 0.37 0.33 0.32 0.33 0.35 0.35 0.31 0.27 0.25", "r²SCAN, half a hole": "0.00 0.00 0.00 0.00 0.00 0.00 0.00 0.01 0.02 0.05 0.10 0.17 0.26 0.39 0.55 0.69 0.77 0.85 0.90 1.02 1.09 1.03 0.96 0.92 1.01 1.18 1.24 1.15 1.10 1.15 1.07 0.82 0.60 0.49 0.46 0.46 0.46 0.43 0.37 0.32 0.29", "LAK, whole hole": "0.00 0.00 0.00 0.00 0.00 0.00 0.00 0.00 0.01 0.03 0.08 0.17 0.31 0.49 0.70 0.88 0.91 0.93 1.00 1.00 1.04 1.12 1.27 1.31 1.15 0.94 0.75 0.65 0.62 0.61 0.56 0.46 0.39 0.34 0.32 0.34 0.35 0.35 0.31 0.27 0.25"}, "peaks_in_eV_(and_Mb)": {"r²SCAN, whole hole": "539.2 (1.31)", "r²SCAN, half a hole": "537.9 (1.09), 540.9 (1.24), 542.5 (1.15)", "LAK, whole hole": "539.3 (1.33)"}, "edge_eV": {"r²SCAN, whole hole": 533.83, "r²SCAN, half a hole": 533.95, "LAK, whole hole": 533.8}, "mean_energy_eV": {"r²SCAN, whole hole": 539.62, "r²SCAN, half a hole": 540.34, "LAK, whole hole": 539.61}}, "change_from_the_perfect_film_eV": {"edge": {"r²SCAN, whole hole": 2.11, "r²SCAN, half a hole": 2.31, "LAK, whole hole": 2.16}, "mean energy": {"r²SCAN, whole hole": 1.04, "r²SCAN, half a hole": 1.52, "LAK, whole hole": 1.13}}, "run_times": ["r²SCAN ground state, with core levels and field gradients, in VASP, 2 runs (154 to 155 atoms): 414 to 434 s each on 16 vCPUs (Intel Xeon).", "r²SCAN single point with a core hole, and its absorption at that density, in VASP, 2 runs (154 to 155 atoms): 1,585 to 1,687 s each on 16 vCPUs (AMD EPYC, Intel Xeon).", "r²SCAN single point with half a core hole, and its absorption at that density, in VASP, 2 runs (154 to 155 atoms): 1,664 to 1,753 s each on 16 vCPUs (Intel Xeon).", "LAK single point with a core hole, and its absorption at that density, in VASP, 2 runs (154 to 155 atoms): 1,695 to 2,015 s each on 16 vCPUs (Intel Xeon).", "LAK ground state, with core levels and field gradients, in VASP, 2 runs (154 to 155 atoms): 647 to 978 s each on 16 vCPUs (AMD EPYC, Intel Xeon)."]}